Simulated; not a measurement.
{"formula": "Sr2LaMn2O7", "space_group": "I4/mmm", "property": "band gap", "method": {"name": "HSE06, without phonons or spin–orbit coupling", "program": "dft", "known_error": "In our tests HSE06 and r²SCAN disagreed on which magnets are half-metals, as on Co₂MnSi and Co₂FeSi, and we have no test of one spin's gap against measurement."}, "notes": ["HSE06 exaggerates a metal's splitting of the spins, and can make a half-metal of one that really has no such gap, or no moments.", "The calculation keeps the crystal's symmetry, so it could miss a gap that needs orbitals or charges to order, or atoms to pair.", "The remaining notes are on the crystal's structure and ground state.", "r²SCAN+U can choose the wrong magnetic order, or give one to a crystal that really has none."], "caution": "The crystal's structure or ground state is in some doubt; see the notes after the results.", "values": {"band_gap_eV": 0.0, "gap_of_one_spin_eV": 4.17, "sizes_of_the_largest_moments_within_atomic_spheres_μB": {"Mn": 3.06}}, "measured": ["Measured: ordered moment 2.63 μB (bilayer Ruddlesden-Popper, tetragonal, type-A AFM, for Mn, 20 K, single crystal neutron diffraction)."], "structure": {"cell": {"a": 3.874, "c": 20.016}, "sites": [["Sr", "4e", 0, 0, 0.1834], ["La", "2a", 0, 0, 0], ["Mn", "4e", 0, 0, 0.402], ["O", "2b", 0, 0, 0.5], ["O", "4e", 0, 0, 0.3068], ["O", "8g", 0, 0.5, 0.0921]], "relaxed_in": "r²SCAN+U (U = 1.7 eV on Mn)", "starting_structure": "a calculated one from the Alexandria database"}, "ground_state": {"method": "r²SCAN+U", "program": "dft", "energy_above_hull_meV_per_atom": 0, "band_gap_eV": 0.0, "magnetic_order": "ferromagnetic", "kind_of_order_is_decided_in_this_method": false}, "notes_on_the_results": {"notes": ["It is a half-metal in HSE06: the minority spin has a gap of 4.17 eV, with the Fermi level about 2.4 eV above the gap's lower edge.", "In r²SCAN+U it is a half-metal too.", "The remaining notes are on the crystal's structure and ground state.", "The magnetic order is undecided, since the lowest states are too close to rank with confidence.", "The Mn ions lie on a symmetry axis and, by a rough count from the net moment, may have their d level partly filled, and no run started from a Jahn–Teller distortion that alternates from ion to ion. So r²SCAN+U could have missed a gap that needs such a distortion, or an order of the orbitals or charges.", "The crystal comes out as a metal with its U, which suits insulators: a U favours moments, and an order of charges or orbitals that would open a gap can be missed."]}, "run_times": {"this_property": ["HSE06 single point with band energies, 2 runs (12 atoms, 147 k-points, bands at 8 k-points, spin-polarised): 53 to 56 s each on 16 vCPUs (AMD EPYC).", "PBEsol+U single point, 2 runs (12 atoms, 25 k-points, spin-polarised): 6 to 7 s each on 4 vCPUs (AMD EPYC).", "PBEsol+U search for the lowest filling of the orbitals (12 atoms, 25 k-points, spin-polarised, light settings): 44 s on 4 vCPUs (AMD EPYC).", "Together these used 33 vCPU-minutes."]}}